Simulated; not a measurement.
{"formula": "ZnGa4As4S", "space_group": "R3m", "property": "band gap", "method": {"name": "HSE06, without phonons or spin–orbit coupling, but for the values that name the coupling", "program": "dft", "known_error": "In our tests on 150 semiconductors to which it gave 1 to 4 eV, HSE06 missed the measured gap by 0.3 eV on average, and was up to about 1 eV too narrow in ionic ones."}, "notes": ["The change that spin–orbit coupling makes to the gap is from HSE06 made self-consistent with it.", "In our tests on 16 gaps under 4 eV, HSE06 with the coupling was 0.2 eV narrower than measured on average, and it can be 1 eV narrower in an ionic crystal."], "values": {"band_gap_eV": 1.43, "gap_type": "direct", "valence_top_at": "Γ", "conduction_bottom_at": "Γ", "least_direct_gap_eV": 1.43, "band_gap_with_spin_orbit_eV": 1.31, "least_direct_gap_with_spin_orbit_eV": 1.31}, "structure": {"cell": {"a": 3.977, "c": 48.605}, "sites": [["Zn", "3a", 0, 0, 0], ["Ga", "3a", 0, 0, 0.1994], ["Ga", "3a", 0, 0, 0.3978], ["Ga", "3a", 0, 0, 0.6003], ["Ga", "3a", 0, 0, 0.7985], ["As", "3a", 0, 0, 0.1486], ["As", "3a", 0, 0, 0.5495], ["As", "3a", 0, 0, 0.7477], ["As", "3a", 0, 0, 0.9505], ["S", "3a", 0, 0, 0.3501]], "relaxed_in": "r²SCAN", "starting_structure": "a calculated one, made by putting other elements into a structure from the Materials Project or the Crystallography Open Database and relaxing it with the learned potential PET-OMat"}, "ground_state": {"method": "r²SCAN", "program": "dft", "energy_above_hull_meV_per_atom": 22, "band_gap_eV": 1.04, "magnetic_order": "none"}, "run_times": {"this_property": ["HSE06 single point with band energies (10 atoms, 100 k-points, bands at 2 k-points): 43 min on 16 vCPUs (AMD EPYC).", "r²SCAN+SOC single point with band energies (10 atoms, 25 k-points, with a search for the band edges over many further k-points): 97 s on 16 vCPUs (AMD EPYC).", "HSE06+SOC single point (10 atoms, 100 k-points): 1.9 h on 16 vCPUs (AMD EPYC).", "Together these used 43 vCPU-hours."]}}